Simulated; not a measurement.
{"material": "amorphous Zr₈₉Ti₁₁ oxide", "nominal_atomic_percent": {"O": 66.67, "Ti": 3.67, "Zr": 29.67}, "how_its_cells_were_made": "The learned potential PET-MAD-S 1.6 cooled 6 melts of about 100 atoms (starting temperature 3400 to 4200 K) at 75 to 92 K/ps, with its pressure corrected to DFT's, to 45% of their starting temperature, and then to 300 K in a few ps. VASP, in r²SCAN+rVV10 without spin, then relaxed each glass's atoms and volume at 0 K. Springs kept the hot anions from pairing. So fast a quench leaves more disorder than a real glass has, and the composition may really crystallise or unmix.", "cells": 6, "density": {"method": "The volume that VASP's r²SCAN+rVV10 gave after the learned potential's quench.", "known_error": "It was 4% from the measured density (root mean square) in 45 oxide glasses and dense films.", "g_per_cm3": 5.39}, "thermal_conductivity": {"method": "Calculated by the harmonic theory of Allen and Feldman, in r²SCAN+rVV10 without spin, by our plane-wave PAW DFT code. That relaxed each cell's atoms again at its volume, to 0.003 eV/Å, and found its force constants by perturbation theory, at 500 eV and Γ. They were interpolated to 4×4×4 wavevectors, with the long-ranged forces of the Born charges. A mode's diffusivity sums its couplings to the others by the heat flux, and we gave that sum's delta function a Gaussian's standard deviation of 1.1 to 1.2 meV, which is four spacings of the lower half of the modes. The modes have Bose–Einstein statistics, and the structure is frozen at every temperature. Anharmonicity, the long free paths of sound waves, any electrons' heat and a film's interfaces are left out.", "known_error": "It usually reads low, and it failed its check on films. For about 55 bulk oxide glasses at room temperature, it gave a median 0.8 of the measured value, and 0.65 to 1.1 for eight in ten. About a quarter of those were measured as diffusivities, which we multiplied by our own heat capacities. For 19 oxide and nitride films the median was 0.8 too, but that range was 0.5 to 1.6, and it predicted the changes between one laboratory's films no better than assuming none. In–Zn and In–Ga–Zn oxides read 0.45 to 0.75, and no oxide of Hf or Zr could be checked. Other temperatures are nearly unchecked, and the cold values can be much lower still, as Si₃N₄'s was at 100 K.", "numerical_tests": "In tests on three to fourteen oxide cells each, other k-points, a higher cutoff or HSE06 moved the value at 300 K by under 2%. Twice the atoms moved Al₂O₃'s by 2%, and SiO₂'s by −1 ± 8%. VASP's force constants, with our own sum, agreed within 3% in two cells.", "at_300_k_w_per_m_k": 1.07, "its_standard_error_over_the_cells": 0.02, "by_cell_at_300_k_w_per_m_k": {"1": 1.05, "2": 1.04, "3": 1.16, "4": 1.11, "5": 1.04, "6": 1.04}, "thermal_diffusivity_at_300_k_mm2_per_s": 0.418, "by_temperature_w_per_m_k": {"100 K": 0.501, "150 K": 0.725, "200 K": 0.885, "250 K": 0.997, "300 K": 1.07, "400 K": 1.17, "500 K": 1.22, "600 K": 1.25}}, "minimum_thermal_conductivity": {"method": "Cahill and Pohl's formula, for comparison, with the speeds of sound from Voigt's averages of VASP's r²SCAN+rVV10 elastic constants. For those a learned potential proposed how the ions follow a strain.", "known_error": "For about 75 oxides and nitrides, the value at 300 K was a median 1.0 times the measured one, and 0.7 to 1.6 for eight in ten. Such cells' Young's moduli average about a fifth under the measured ones, so the speeds are probably a tenth low.", "longitudinal_and_transverse_speeds_km_per_s": [6.07, 3.14], "at_300_k_w_per_m_k": 1.1, "at_high_temperature_w_per_m_k": 1.3}, "thermodynamics": {"method": "Our harmonic sums over the same r²SCAN+rVV10 modes of our DFT code, at constant volume.", "known_error": "They weren't checked against measurements. They leave out anharmonicity, expansion, the glass transition and the configurational entropy.", "heat_capacity_j_per_g_k": {"100 K": 0.178, "150 K": 0.286, "200 K": 0.37, "250 K": 0.432, "300 K": 0.477, "400 K": 0.533, "500 K": 0.564, "600 K": 0.583}, "vibrational_entropy_at_300_k_j_per_k_and_mole_of_atoms": 18.4, "zero_point_energy_mev_per_atom": 69.1}, "vibrations": {"method": "Our sums over the same harmonic r²SCAN+rVV10 modes and Allen–Feldman diffusivities of our DFT code, with the cells pooled. A participation ratio is 1 where all atoms share a mode's energy equally.", "known_error": "They weren't checked against measurements. In four cells of various glasses, VASP's wavenumbers agreed within about 5 cm⁻¹ (root mean square). So small a cell describes the lowest band poorly, and overstates a localised mode's participation ratio.", "columns": ["per cent of the modes", "their mean diffusivity in mm²/s", "per cent of the conductivity at 300 K", "their mean participation ratio at Γ", "per cent of the infrared intensity at Γ, by the Born charges of every cell"], "by_wavenumber_per_cm": {"0 to 50": [1.0, 1.3, 3.9, 0.15, 0.1], "50 to 100": [4.9, 0.673, 10.3, 0.29, 0.9], "100 to 150": [8.1, 0.542, 13.5, 0.31, 1.6], "150 to 200": [8.9, 0.499, 13.3, 0.37, 3.8], "200 to 250": [9.2, 0.452, 12.0, 0.43, 7.4], "250 to 300": [9.1, 0.398, 10.0, 0.46, 11.0], "300 to 350": [8.5, 0.358, 7.9, 0.47, 13.8], "350 to 400": [8.2, 0.333, 6.6, 0.43, 16.2], "400 to 450": [7.9, 0.343, 6.1, 0.4, 13.8], "450 to 500": [7.9, 0.315, 5.2, 0.39, 11.3], "500 to 550": [6.9, 0.279, 3.7, 0.35, 6.7], "550 to 600": [5.5, 0.28, 2.7, 0.32, 5.1], "600 to 650": [3.3, 0.242, 1.3, 0.29, 2.3], "650 to 700": [3.4, 0.298, 1.4, 0.31, 1.5], "700 to 750": [3.8, 0.279, 1.3, 0.25, 1.7], "750 to 800": [2.4, 0.228, 0.6, 0.18, 1.5], "800 to 850": [1.0, 0.129, 0.1, 0.07, 0.7], "850 to 900": [0.2, 0.174, 0.0, 0.02, 0.6]}}, "dielectric_response": {"method": "Perturbation theory in r²SCAN+rVV10 by our DFT code, on a shifted 2×2×2 mesh, with the ions' part from the harmonic modes at Γ. One soft mode can dominate that part in a cell, so these are medians over every cell.", "known_error": "These weren't themselves checked against measurements. In 356 oxide cells both constants were a median 2% above those of a method in VASP, whose static constant erred by about 25% against measured oxides. That one was 1.6 to 1.8 times too high for five of nine films with much La or Zr, and only 0.4 to 0.6 of the four highest measured constants, those of Nb₂O₅, SrTa₂O₆, LaLuO₃ and a bismuth borate.", "electronic_dielectric_constant": 4.86, "static_dielectric_constant": 26.1, "mean_born_charges_e": {"O": -2.6, "Ti": 4.87, "Zr": 5.24}}, "run_times": ["r²SCAN+rVV10 relaxation, perturbation theory with a field and Allen–Feldman sums in our DFT code, 6 runs (99 to 102 atoms): 488 to 639 s each on 16 vCPUs (AMD EPYC)."]}